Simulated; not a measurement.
{"formula": "Cd2GeSiP4", "space_group": "I-4", "property": "phonon spectrum", "method": {"name": "harmonic phonons by finite displacements in r²SCAN", "program": "The DFT code for the forces and phonopy 4.13 for the interpolation, with our own scripts for the force constants and sums", "known_error": "In our tests of r²SCAN on insulators without moments, the highest optical frequency at Γ, without any longitudinal shift, was typically 1.3% from the measured one (91 crystals) and the entropy at 298 K 1.2% (62), with nine in ten within about 6 and 4%, but one soft polar mode was 30% too low."}, "notes": ["The force constants are from frozen waves at 4 distinct wavevectors, on a superlattice that is at least 11 Å across.", "The LO–TO splitting is from Born charges and ε∞ found by perturbation theory with r²SCAN.", "The optical frequencies at Γ are without the shift of the longitudinal modes.", "The sums over the modes are given whether or not the crystal survives to each temperature, and leave out anharmonicity and thermal expansion.", "An instability between the calculated wavevectors could be missed, as could a weak one to a uniform strain.", "The Debye temperature is that of a Debye spectrum with the same mean frequency, and can lie far from the usual one, which rests on the sound waves.", "The dispersion's lines are in the reciprocal axes of the conventional cell, and run from Γ up to the wave that doubles the primitive cell. A point with * is interpolated, which is least sure for the lowest branches, and can make a real mode imaginary. At ζ = 0 the longitudinal modes have their shift for that direction.", "Wavevectors q are in the reciprocal axes of the conventional cell.", "The remaining notes are on the crystal's structure and ground state.", "The gap in r²SCAN is typically 20 to 30% too narrow, by our tests."], "values": {"has_imaginary_modes": false, "highest_frequency_cm-1": 480, "optical_frequencies_at_gamma_cm-1": [67, 67, 86, 98, 133, 133, 216, 216, 261, 281, 281, 296, 301, 316, 359, 359, 367, 372, 461, 463, 463], "highest_longitudinal_frequency_at_gamma_cm-1": 480, "frequencies_at_zone_boundary_cm-1": {"q = (1/2, 1/2, 0)": [56, 57, 63, 65, 73, 80, 124, 125, 161, 200, 235, 240, 279, 282, 284, 297, 338, 348, 361, 372, 385, 464, 466, 474], "q = (0, 0, 1)": [57, 57, 71, 72, 72, 74, 119, 119, 154, 206, 229, 229, 275, 275, 295, 296, 345, 347, 366, 366, 391, 472, 472, 472], "q = (1/2, 0, 1/2)": [61, 63, 71, 82, 84, 98, 121, 129, 150, 198, 220, 233, 261, 281, 291, 306, 328, 352, 366, 373, 382, 454, 474, 477]}, "dispersion_cm-1": {"(ζ, 0, 0)": {"ζ = 0": [0, 0, 0, 67, 67, 86, 98, 133, 135, 216, 220, 261, 281, 285, 296, 301, 316, 359, 367, 368, 372, 461, 463, 480], "ζ = 1/4*": [42, 46, 68, 69, 73, 88, 103, 131, 133, 211, 217, 254, 271, 283, 295, 305, 319, 354, 366, 372, 376, 456, 468, 479], "ζ = 1/2*": [58, 68, 69, 76, 92, 102, 115, 129, 145, 200, 218, 235, 261, 281, 291, 306, 329, 350, 367, 373, 381, 454, 473, 477], "ζ = 3/4*": [60, 66, 71, 73, 81, 84, 120, 125, 158, 205, 223, 226, 267, 275, 294, 301, 340, 348, 367, 371, 388, 462, 474, 475], "ζ = 1": [57, 57, 71, 72, 72, 74, 119, 119, 154, 206, 229, 229, 275, 275, 295, 296, 345, 347, 366, 366, 391, 472, 472, 472]}, "(ζ, ζ, 0)": {"ζ = 0": [0, 0, 0, 67, 67, 86, 98, 133, 135, 216, 220, 261, 281, 285, 296, 301, 316, 359, 367, 368, 372, 461, 463, 480], "ζ = 1/8*": [30, 34, 52, 67, 71, 86, 100, 130, 135, 214, 218, 257, 278, 282, 296, 305, 318, 356, 365, 371, 374, 459, 465, 479], "ζ = 1/4*": [53, 58, 61, 69, 88, 91, 108, 123, 138, 205, 221, 249, 273, 280, 293, 307, 322, 352, 367, 371, 378, 458, 468, 476], "ζ = 3/8*": [57, 61, 67, 68, 77, 86, 117, 130, 150, 201, 228, 243, 274, 281, 288, 302, 331, 351, 364, 372, 382, 461, 470, 472], "ζ = 1/2": [56, 57, 63, 65, 73, 80, 124, 125, 161, 200, 235, 240, 279, 282, 284, 297, 338, 348, 361, 372, 385, 464, 466, 474]}, "(0, 0, ζ)": {"ζ = 0": [0, 0, 0, 67, 67, 86, 98, 133, 133, 216, 216, 269, 281, 281, 296, 311, 316, 359, 359, 367, 373, 463, 463, 476], "ζ = 1/4*": [21, 21, 38, 67, 67, 84, 100, 130, 130, 218, 218, 263, 280, 280, 295, 308, 320, 360, 360, 365, 376, 464, 464, 475], "ζ = 1/2*": [41, 41, 65, 68, 68, 80, 111, 125, 125, 224, 224, 245, 278, 278, 294, 303, 327, 362, 363, 363, 383, 467, 467, 474], "ζ = 3/4*": [54, 54, 70, 70, 71, 76, 120, 120, 137, 221, 228, 228, 276, 276, 294, 299, 336, 355, 365, 365, 389, 470, 470, 473], "ζ = 1": [57, 57, 71, 72, 72, 74, 119, 119, 154, 206, 229, 229, 275, 275, 295, 296, 345, 347, 366, 366, 391, 472, 472, 472]}}, "density_of_states": {"bin_width_cm-1": 25, "percent_of_modes": [0, 1, 15, 9, 5, 6, 2, 0, 7, 5, 4, 9, 4, 4, 11, 4, 0, 0, 9, 3]}, "mean_frequency_cm-1": 243, "mean_frequency_by_element_cm-1": {"Cd": 100, "Ge": 192, "Si": 348, "P": 300}, "debye_temperature_of_the_mean_frequency_K": 466, "widest_gap_cm-1": 63, "branch_groups": [{"branches": 9, "range_cm-1": [0, 166], "kinetic_energy_percent": {"Cd": 58, "Ge": 20, "P": 17}}, {"branches": 12, "range_cm-1": [198, 391], "kinetic_energy_percent": {"P": 76}}, {"branches": 3, "range_cm-1": [454, 480], "kinetic_energy_percent": {"Si": 55, "P": 44}}], "zero_point_energy_meV_per_atom": 45.2, "vibrational_free_energy_meV_per_atom": {"50 K": 45, "100 K": 41, "200 K": 26, "298 K": 1, "600 K": -114, "1000 K": -326}, "vibrational_entropy_J_per_K_mol_atoms": {"50 K": 3.4, "100 K": 9.3, "200 K": 20.0, "298 K": 28.1, "600 K": 44.3, "1000 K": 56.7}, "isochoric_heat_capacity_J_per_K_mol_atoms": {"50 K": 5.9, "100 K": 11.6, "200 K": 18.8, "298 K": 21.7, "600 K": 24.1, "1000 K": 24.6}, "isochoric_specific_heat_at_298_K_J_per_g_K": 0.387, "mean_on_site_force_constant_N_per_m": {"Cd": 96, "Ge": 206, "Si": 234, "P": 184}, "rms_displacement_along_one_axis_at_298_K_Å": {"Cd": 0.11, "Ge": 0.084, "Si": 0.083, "P": 0.088}, "rms_displacement_along_one_axis_at_0_K_Å": {"Cd": 0.044, "Ge": 0.04, "Si": 0.048, "P": 0.049}, "rms_displacement_by_axis_at_298_K_Å": {"Cd": {"c": 0.115, "perpendicular to c": 0.107}, "Ge": {"c": 0.083, "perpendicular to c": 0.084}, "Si": {"c": 0.082, "perpendicular to c": 0.083}, "P": {"c": 0.092, "perpendicular to c": 0.087}}}, "structure": {"cell": {"a": 5.728, "c": 10.65}, "sites": [["Cd", "2a", 0, 0, 0], ["Cd", "2c", 0, 0.5, 0.25], ["Ge", "2b", 0, 0, 0.5], ["Si", "2d", 0, 0.5, 0.75], ["P", "8g", 0.2101, 0.2561, 0.628]], "relaxed_in": "r²SCAN", "starting_structure": "a calculated one from the Open Quantum Materials Database"}, "ground_state": {"method": "r²SCAN", "program": "dft", "energy_above_hull_meV_per_atom": 0, "magnetic_order": "none"}, "notes_on_the_results": {"notes": ["The zone's boundary is listed only where a wave doubles the cell. The softest mode there has 83% of its kinetic energy on Cd and 14% on P. Cd moves furthest."]}, "run_times": {"this_property": ["r²SCAN single point, 15 runs (8 atoms, 128 k-points): 10 to 19 s each on 4 vCPUs (AMD EPYC), summing to 4.2 min.", "r²SCAN single point, 44 runs (16 atoms, 64 k-points): 9 to 22 s each on 16 vCPUs, summing to 9.1 min.", "r²SCAN DFPT permittivity and Born charges with their ground state (8 atoms, 5×5×5 k-mesh, further k-points of its own for the field's response): 2.2 min on 4 vCPUs (Intel Xeon Platinum 8488C).", "phonopy, phonon spectrum and thermal properties from given force constants (8 atoms): 3 s on 4 vCPUs (AMD EPYC).", "phonopy, phonon density of states from given force constants (8 atoms): 2 s on 4 vCPUs (Intel Xeon).", "phonopy, phonon dispersion from given force constants (8 atoms): 2 s on 4 vCPUs (Intel Xeon).", "Together these used 2.9 vCPU-hours."]}}